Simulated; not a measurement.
{"formula": "Tl2PdPt3S6", "space_group": "P-3m1", "property": "spin–orbit splittings at the band edges", "method": {"name": "r²SCAN with spin–orbit coupling", "program": "dft", "known_error": "In our tests on 11 semiconductors with no atom heavier than tellurium, r²SCAN's split-off energies were typically 5% under the measured ones (in Carrier and Wei, arXiv:cond-mat/0403409), while its gaps are usually too narrow, and its spin splittings have had only one test against measurement (Sakano et al., arXiv:1205.3005)."}, "notes": ["The bands, and so the gap, were made self-consistent with spin–orbit coupling, with no atom moved.", "The crystal has an inversion, which with time reversal keeps every level twofold, so no band's spins are split.", "Coordinates of k are in the reciprocal axes of the conventional cell."], "caution": "The crystal's structure or ground state is in some doubt; see the notes after the results.", "values": {"r²SCAN_gap_without_the_coupling_eV": 0.5, "r²SCAN_gap_with_the_coupling_eV": 0.42, "valence_top_at": "M", "conduction_bottom_at": "near k = (0, 0.41, 0.07)", "valence_spin_splitting_meV": 0, "valence_spin_splitting_coefficient_α_eV_Å": 0, "conduction_spin_splitting_meV": 0, "conduction_spin_splitting_coefficient_α_eV_Å": 0}, "structure": {"cell": {"a": 7.149, "c": 5.915}, "sites": [["Tl", "2d", "1/3", "2/3", 0.3795], ["Pd", "1a", 0, 0, 0], ["Pt", "3e", 0.5, 0, 0], ["S", "6i", 0.1706, 0.8294, 0.802]], "relaxed_in": "r²SCAN", "starting_structure": "a calculated one from the Open Quantum Materials Database"}, "ground_state": {"method": "r²SCAN", "program": "dft", "energy_above_hull_meV_per_atom": 25, "magnetic_order": "none"}, "notes_on_the_results": {"notes": ["Without the coupling, neither edge is a threefold level that lies clear of the other bands, so no split-off energy is given.", "The remaining notes are on the crystal's structure and ground state.", "Without spin–orbit coupling, a narrow gap in r²SCAN of a compound of Sb, Te, Hg or Tl can be too wide as well as too narrow."]}, "run_times": {"this_property": ["r²SCAN+SOC single point with band energies (12 atoms, 80 k-points, with a search for the band edges over many further k-points): 13 s on 16 vCPUs (Intel Xeon)."]}}